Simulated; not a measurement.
{"formula": "Sr2P6O17", "space_group": "P2_1", "property": "point defect", "of": {"defect": "C on O's site", "site": ["O", "2a", 0.2269, 0.979, 0.0359]}, "method": {"name": "r²SCAN supercell at one k-point, searched from several starting structures in PBEsol, corrected for its size, and set against HSE06's band edges", "program": "VASP 6.6.1, with our DFT code for the band edges and the permittivity, and pydefect 0.10.1 for the correction", "known_error": "Twenty-four acceptors' levels were 0.26 eV from measured ones on average, and mostly too deep; formation energies were 0.5 eV off for Schottky and Frenkel pairs, nearly all in halides, and a like calculation of neutral oxygen vacancies was 0.8 eV off."}, "notes": ["Charges from +2 to −2 were calculated, in a supercell of 100 atoms whose images lie 8.7 Å apart. There, at one mean-value k-point, away from Γ, VASP relaxed 19 defect structures with PBEsol, and then, with r²SCAN, the best at each charge that the defect held. A relaxation stops, often at its first step in the second functional, once it is predicted to gain under 4 meV more in the first or 8 meV in the second, and that gain is counted. One that runs out of steps may have up to 50 meV left. The size correction (after Kumagai and Oba) uses a static permittivity of 5.6 to 7.1 by axis. Of three sites it is on the one that is lowest at a charge of −2, by 0.29 and 3.37 eV in PBEsol. Its other charges were started only there, and on another site its levels may differ. Of the 17 sites that O has, only three were calculated.", "Each charge's spin was chosen at a k-point that splits degenerate levels, and in PBEsol unless another came close there, so a higher one may be the true one. Only the nearest neighbours are listed, so longer bonds may be left out.", "The remaining notes are on the crystal's structure and ground state.", "The gap in r²SCAN is typically 20 to 30% too narrow, by our tests."], "caution": "Some of these results are doubtful; see the notes after them.", "values": {"stable_charges": null, "transition_levels": null, "formation_energy_with_fermi_level_at_valence_band_top_eV": null, "formation_energy_with_fermi_level_in_mid_gap_eV": null}, "structure": {"cell": {"a": 7.189, "b": 13.318, "c": 7.204, "beta": 105.33}, "sites": [["Sr", "2a", 0.19, 0, 0.3784], ["Sr", "2a", 0.2155, 0.7143, 0.6716], ["P", "2a", 0.0134, 0.7799, 0.1016], ["P", "2a", 0.2425, 0.4595, 0.0228], ["P", "2a", 0.2592, 0.4911, 0.4466], ["P", "2a", 0.318, 0.2695, 0.4985], ["P", "2a", 0.3243, 0.9666, 0.8817], ["P", "2a", 0.34, 0.1811, 0.8839], ["O", "2a", 0.079, 0.8212, 0.3], ["O", "2a", 0.0946, 0.552, 0.4727], ["O", "2a", 0.1238, 0.1846, 0.8908], ["O", "2a", 0.1443, 0.5239, 0.8617], ["O", "2a", 0.1464, 0.7505, 0.9882], ["O", "2a", 0.1521, 0.3537, 0.031], ["O", "2a", 0.1693, 0.1924, 0.4134], ["O", "2a", 0.2064, 0.3754, 0.4618], ["O", "2a", 0.2269, 0.979, 0.0359], ["O", "2a", 0.2553, 0.5065, 0.2223], ["O", "2a", 0.2469, 0.9033, 0.7091], ["O", "2a", 0.3517, 0.076, 0.7856], ["O", "2a", 0.3634, 0.2614, 0.7338], ["O", "2a", 0.4564, 0.5155, 0.5623], ["O", "2a", 0.455, 0.435, 0.0198], ["O", "2a", 0.479, 0.1921, 0.0709], ["O", "2a", 0.4942, 0.7748, 0.5459]], "relaxed_in": "r²SCAN", "starting_structure": "a measured one from the Crystallography Open Database"}, "ground_state": {"method": "r²SCAN", "program": "our DFT code", "energy_above_hull_meV_per_atom": 0, "magnetic_order": "none"}, "notes_on_the_results": {"notes": ["The band edges are HSE06's, by our DFT code, 7.5 eV apart. Aligned by the mean electrostatic potential, HSE06's valence-band top lies 0.85 eV below r²SCAN's, and its conduction-band bottom 0.37 eV above r²SCAN's, whose gap is 6.26 eV with the supercell's settings. Unless it is said below, a deep level stays put while those edges move, so its depth changes by that edge's shift.", "The defect's levels aren't settled, since at a charge of +2 a run didn't finish or didn't settle.", "The study goes on without counting those runs of the defect, so none of the numbers below is settled. As the Fermi level rises through the gap, the defect's charge goes from +2 to +1, then −1, then −2. (+2/+1) lies 1.69 eV above the valence-band top and 5.79 eV below the conduction-band bottom. (+1/−1) lies 3.19 eV above the valence-band top and 4.30 eV below the conduction-band bottom. It takes more than one electron at once (negative U), and there the charge 0 lies 0.16 eV higher. (−1/−2) lies 4.30 eV above the valence-band top and 3.18 eV below the conduction-band bottom.", "At a charge of −2, it has 3 P at 1.67 to 1.84 Å, where O had 1 P at 1.47 Å, and lies 0.5 Å off the site, and 2 P atoms have moved 1.0 to 1.2 Å towards the defect's site. At a charge of −1, with one unpaired electron and 69% of the atoms' spin on one C, it has 2 P at 1.68 to 1.71 Å, where O had 1 P at 1.47 Å, and lies 0.4 Å off the site, and one P atom has moved 1.2 Å towards the defect's site. At a charge of +1, with one unpaired electron and 76% of the atoms' spin on one C, it has 1 O at 1.49 Å and 1 P at 1.75 Å, where O had 1 P at 1.47 Å, and lies 0.9 Å off the site, and one O atom has moved 0.8 Å towards the defect's site. At a charge of +2, it has 1 O at 1.33 Å, where O had 1 P at 1.47 Å (of which 1 P is now 1.83 Å away), and lies 0.9 Å off the site, and one O atom has moved 0.9 Å towards the defect's site.", "Formation energy, not settled: 4.55 eV with the Fermi level in mid-gap (0.22 eV at the valence-band top and −2.38 eV at the conduction-band bottom), under the conditions of growth that favour the defect most, with chemical potentials, counted from the elements at 0 K, of 0.00 eV for C and −3.02 eV for O, in equilibrium with elemental C, elemental P and solid SrP₂O₆ from the Materials Project. Where the energy is below zero, the defect would form until it had moved the Fermi level.", "At a charge of +1 the defect can capture an electron from the conduction-band bottom, which frees 4.14 eV. Its luminescence isn't settled, since its levels aren't, so these numbers are only for information. The atoms then move, by 8.3 amu^½ Å in mass-weighted distance, and give 3.92 eV to phonons, so the emission peaks at 0.22 eV. Of that relaxation, 0.32 eV is the correction for the cell's size, mostly for the ions' polarisation beyond it. The motion and its forces are only those within the cell. By the forces that set off that motion, the phonons' mean energy is 32 meV, and so the Huang–Rhys factor is 122. That makes the band 0.83 eV wide at half its height in the cold, and 1.12 eV at 300 K. The two states' parabolas cross 0.00 eV up, which is the classical barrier to capture without light. Any error in HSE06's gap passes into these energies. This capture is at the level (+1/0), 3.35 eV above the valence-band top and 4.14 eV below the conduction-band bottom. That isn't among the levels above, since the state at a charge of 0 misses being stable by 0.16 eV where it comes nearest. In that state, with two unpaired electrons and 79% of the atoms' spin on one C, it has 1 P at 1.71 Å, where O had 1 P at 1.47 Å.", "At a charge of +2 at least one starting structure didn't settle, or rearranged the whole cell, and is left out."]}, "run_times": {"this_property": ["Our DFT code, r²SCAN single point (50 atoms, 20 k-points): 15 s on 16 vCPUs (AMD EPYC).", "Our DFT code, HSE06 single point with band energies (50 atoms, 12 k-points, bands at 1 k-point): 4.1 min on 32 vCPUs (AMD EPYC).", "Our DFT code, r²SCAN single point with band energies (50 atoms, 32 k-points, bands at 4 k-points): 25 s on 16 vCPUs (AMD EPYC).", "Our DFT code, r²SCAN DFPT Γ-point phonons, permittivity and Born charges with their ground state (50 atoms, 20 k-points, further k-points of its own for the field's response): 7.2 min on 16 vCPUs (AMD EPYC).", "pydefect, finite-size charge corrections, 18 runs: 2 to 3 s each on 4 vCPUs, summing to 47 s.", "Its runs, timed or not, include those on the perfect crystal, and any on an element, but not those behind its hull of competing phases."]}}